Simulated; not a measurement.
{"material": "amorphous SiO₂/largely crystalline HfO₂ with an oxide layer of 75% Ti and 25% Ce", "family": "dipole layers between amorphous silica and largely crystalline hafnia", "design": {"dopant": "Ti", "codopant": "Ce", "share": 25}, "added_cations_1e14_per_cm2": {"Ce": 1.81, "Ti": 5.44}, "method": "Learned potentials made this structure. NEP89 quenched the two films, and PET-MAD relaxed them, and then, with every mass set to 25 u, melted the middle of the stack at 5000 K, held it at 3200 K for 4.5 ps, cooled it to 1400 K in 9 ps and then to 100 K, and relaxed it. r²SCAN at 500 eV (PAW, Γ point, dipole correction) then relaxed it for up to 12 steps, towards 0.12 eV/Å. Atoms tagged 0 stayed where the potentials put them, and those tagged 2 moved as one body. The undoped stacks' and crystalline oxides' values were calculated beforehand in the DFT code, with the same PAW files. A threshold shift is the vacuum step of a blank, which is the same stack with a layer of HfO₂, less this stack's.", "check_against_measurements": "This method missed its check: for six elements, differences between mean shifts were 0.32 V off, where 0.25 was allowed and predicting no change gives 0.44. That supports a large change's direction, and not its size. The other quantities are unchecked. No measured shift was compared for Ce. Measured with Ti alone, in other stacks: about +0.25 V for 1 nm of its oxide (Maeng et al., Applied Physics Letters 96, 082905, 2010).", "limits": "There is no silicon channel, gate metal or fixed charge, and the layer was put at the interface by hand. The potentials have no explicit long-range electrostatics. PET-MAD's energies favour large dipoles more than r²SCAN's do, so it probably exaggerates differences between layers. The slab's free faces can set its gap. The melt's height is fixed by an assumed volume for each oxide, which the added thickness mostly repeats.", "note": "This is one small glass. Its step scatters from glass to glass by 0.6 to 1.2 V, depending on the layer, so only the mean of many is a prediction. A state's shares are as the DFT code divides it among the atoms, and another division would give other shares.", "zero_of_the_shifts": "The blank only adds HfO₂ to HfO₂, which should shift nothing, yet its vacuum step lies 0.26 ± 0.05 V from that of the stack with no layer, for an unknown cause. So the zero of these shifts is unsure by about that much, and those from the blank were mostly more negative than the measured ones.", "threshold_shift_of_all_cells_V": {"mean": -0.278, "standard_error": 0.061, "cells": 122, "mean_from_the_stack_with_no_layer": -0.015}, "r2SCAN": {"vacuum_step_hafnia_less_silica_eV": -1.34, "slab_gap_eV": 1.725, "highest_filled_state_shares": {"Si": 0.0, "O": 0.93, "Hf": 0.02, "Ti": 0.03, "Ce": 0.01}, "lowest_empty_state_shares": {"Si": 0.0, "O": 0.04, "Hf": 0.0, "Ti": 0.01, "Ce": 0.95}, "threshold_shift_V": 0.719, "largest_force_left_eV_per_angstrom": 0.878, "dopants": {"Ce": {"effective_coordination_number": 4.4, "oxygen_bond_angstrom": 2.163, "share_of_its_oxygens_on_Si": 0.22, "share_of_its_oxygens_on_Hf": 0.44}, "Ti": {"effective_coordination_number": 4.22, "oxygen_bond_angstrom": 1.86, "share_of_its_oxygens_on_Si": 0.42, "share_of_its_oxygens_on_Hf": 0.42}}, "Si_O_Si_bridges": 41, "oxygens_on_one_Si": 14, "O_O_bonds": 0}, "structure_from_the_learned_potentials": {"cell_angstrom": [10.5, 10.5, 30.0], "elements": "Si O O Si Si O O O O Si O O O Si O Si O Si O O O O Si O Si Si Si Si O O Si O O O Si Si Si Si O O O O Si O O O Si O O O O O O O O Si O O O O O O O O O Si O Si O Si O Si O O O Hf O O Hf O Hf Hf Hf O O Hf Hf O Hf O O O Hf O Hf O O O O O Hf Hf O O Hf O Hf O O O O O O Hf Hf O O Hf O O O O O Hf O Hf O O O Hf O Hf O O O Hf Hf O O Hf O O O O Ti O O Ti O O Ti Ti O Ti O O O Ce O O O Ti O O O O Ce O", "tags": "011110101110101011011100011100110011010010000101001111111101111000100001212211212121211222211211112122212211112111122122121122222212211212112121111111111111111111111111", "positions_angstrom": [[6.169, 8.598, 8.876], [2.483, 2.712, 16.498], [9.938, 3.147, 10.102], [8.878, 9.87, 11.371], [7.617, 9.931, 16.157], [3.147, 6.063, 7.117], [4.045, 1.959, 14.489], [7.966, 6.501, 6.374], [3.866, 6.589, 11.158], [5.939, 8.97, 11.894], [9.262, 2.005, 17.442], [3.481, 0.656, 8.537], [5.98, 5.227, 12.396], [1.668, 5.991, 7.807], [5.587, 8.415, 10.393], [1.436, 3.488, 6.508], [0.382, 8.674, 18.734], [0.275, 3.444, 13.883], [7.749, 8.847, 9.067], [8.916, 9.525, 17.129], [5.01, 1.495, 10.496], [10.091, 7.479, 13.266], [9.06, 3.06, 6.854], [9.16, 4.525, 7.498], [2.323, 1.757, 8.724], [9.257, 3.848, 11.38], [6.551, 4.992, 10.927], [0.145, 6.102, 12.703], [2.502, 4.258, 5.495], [5.231, 5.897, 5.717], [8.376, 7.498, 9.819], [9.734, 5.394, 11.55], [0.892, 1.212, 9.246], [1.892, 6.64, 9.287], [2.409, 7.103, 10.735], [6.165, 7.568, 14.687], [6.396, 6.218, 6.861], [0.137, 8.971, 13.604], [6.425, 4.864, 7.798], [9.197, 1.808, 7.887], [4.613, 9.732, 12.418], [5.918, 7.503, 7.716], [6.14, 3.351, 7.221], [2.119, 2.193, 7.172], [5.834, 2.175, 8.291], [2.989, 2.921, 9.686], [3.899, 4.96, 6.144], [2.331, 8.733, 10.765], [10.445, 3.09, 5.913], [4.702, 3.563, 6.472], [9.885, 10.05, 12.634], [9.69, 3.029, 12.724], [7.691, 3.841, 11.056], [4.896, 4.448, 16.719], [2.598, 1.074, 12.26], [4.339, 3.003, 10.613], [5.314, 4.221, 10.147], [9.114, 0.589, 10.305], [7.493, 2.953, 6.338], [1.579, 6.384, 11.982], [7.269, 6.368, 10.326], [9.25, 8.319, 10.9], [10.341, 9.178, 15.144], [9.209, 6.753, 8.705], [0.376, 6.528, 6.886], [5.028, 0.92, 8.955], [7.304, 9.852, 11.822], [9.854, 1.72, 9.369], [5.696, 10.062, 8.455], [9.309, 6.097, 7.256], [1.32, 4.409, 7.868], [3.133, 2.278, 13.213], [7.344, 10.236, 22.688], [1.922, 7.919, 16.523], [2.09, 2.5, 24.453], [5.595, 3.871, 22.978], [9.738, 6.786, 16.929], [10.477, 0.553, 19.829], [3.846, 6.455, 24.081], [2.304, 6.443, 20.515], [2.094, 3.87, 22.98], [5.681, 10.338, 18.961], [9.094, 9.122, 22.98], [7.651, 0.794, 19.425], [5.597, 5.31, 24.504], [7.225, 2.505, 20.357], [0.482, 7.459, 20.426], [7.343, 7.71, 22.496], [0.346, 6.457, 24.081], [0.341, 7.709, 22.496], [9.094, 7.751, 24.454], [5.513, 8.932, 20.856], [1.924, 10.154, 19.041], [5.596, 0.06, 24.503], [2.143, 5.012, 19.006], [4.492, 1.435, 18.207], [6.88, 5.86, 17.541], [8.289, 6.046, 19.92], [2.091, 7.75, 24.456], [7.191, 8.799, 18.946], [2.093, 9.121, 22.982], [7.346, 6.456, 24.08], [3.839, 7.709, 22.497], [7.053, 3.636, 18.738], [0.344, 1.207, 24.078], [0.344, 10.234, 22.69], [0.469, 2.4, 20.38], [0.253, 5.785, 19.398], [1.279, 0.492, 17.358], [10.363, 2.625, 15.232], [0.34, 2.458, 22.494], [5.514, 6.416, 20.289], [1.794, 3.096, 13.558], [5.497, 4.997, 18.829], [7.198, 7.55, 20.45], [9.094, 0.06, 24.504], [3.838, 2.458, 22.494], [4.512, 2.454, 16.423], [0.346, 4.986, 22.691], [2.095, 0.059, 24.504], [2.066, 3.664, 20.859], [5.592, 2.501, 24.449], [0.783, 3.283, 18.56], [3.885, 7.702, 20.219], [2.097, 5.308, 24.505], [3.845, 1.207, 24.079], [9.091, 2.501, 24.45], [3.844, 4.985, 22.69], [5.592, 7.751, 24.452], [9.094, 3.872, 22.978], [3.818, 6.46, 18.391], [7.345, 1.208, 24.077], [3.844, 10.234, 22.69], [9.133, 3.266, 20.743], [2.014, 8.899, 20.794], [5.594, 9.122, 22.979], [3.942, 2.384, 20.311], [7.34, 2.461, 22.493], [4.645, 7.444, 15.222], [8.994, 9.899, 19.083], [9.095, 5.31, 24.504], [1.894, 5.355, 17.095], [7.345, 4.987, 22.688], [5.519, 1.179, 20.546], [6.706, 4.77, 16.041], [2.332, 1.192, 20.215], [6.674, 6.014, 14.74], [0.87, 2.2, 16.936], [3.806, 9.302, 18.888], [0.211, 5.062, 13.941], [8.468, 2.324, 15.938], [2.836, 9.797, 12.166], [3.819, 3.846, 18.954], [3.064, 6.536, 16.407], [3.942, 3.307, 12.181], [6.547, 2.8, 15.843], [7.193, 8.619, 15.308], [4.148, 5.866, 13.177], [6.353, 10.429, 17.04], [8.513, 4.313, 16.135], [1.76, 9.081, 13.412], [0.085, 8.276, 16.72], [5.581, 3.744, 20.839], [9.131, 8.658, 20.791], [8.115, 0.651, 15.225], [6.09, 7.819, 13.045], [9.022, 5.062, 18.186], [2.93, 5.612, 14.73]]}, "structure_after_r2SCAN": {"cell_angstrom": [10.5, 10.5, 30.0], "elements": "Si O O Si Si O O O O Si O O O Si O Si O Si O O O O Si O Si Si Si Si O O Si O O O Si Si Si Si O O O O Si O O O Si O O O O O O O O Si O O O O O O O O O Si O Si O Si O Si O O O Hf O O Hf O Hf Hf Hf O O Hf Hf O Hf O O O Hf O Hf O O O O O Hf Hf O O Hf O Hf O O O O O O Hf Hf O O Hf O O O O O Hf O Hf O O O Hf O Hf O O O Hf Hf O O Hf O O O O Ti O O Ti O O Ti Ti O Ti O O O Ce O O O Ti O O O O Ce O", "tags": "011110101110101011011100011100110011010010000101001111111101111000100001212211212121211222211211112122212211112111122122121122222212211212112121111111111111111111111111", "positions_angstrom": [[6.169, 8.598, 8.876], [2.448, 2.947, 16.504], [9.944, 3.17, 10.077], [8.816, 9.899, 11.348], [7.371, 10.326, 16.104], [3.147, 6.063, 7.117], [3.994, 2.053, 14.497], [7.966, 6.501, 6.374], [3.835, 6.695, 11.143], [5.798, 9.078, 11.897], [9.064, 2.343, 17.4], [3.481, 0.656, 8.537], [6.069, 5.371, 12.426], [1.668, 5.991, 7.807], [5.582, 8.434, 10.404], [1.436, 3.488, 6.508], [0.044, 9.057, 18.768], [0.306, 3.648, 13.875], [7.749, 8.847, 9.067], [8.672, 9.937, 17.089], [5.023, 1.524, 10.485], [10.037, 7.623, 13.273], [9.06, 3.06, 6.854], [9.16, 4.525, 7.498], [2.323, 1.757, 8.724], [9.295, 3.918, 11.351], [6.587, 5.031, 10.957], [0.098, 6.259, 12.672], [2.502, 4.258, 5.495], [5.231, 5.897, 5.717], [8.384, 7.509, 9.818], [9.706, 5.493, 11.529], [0.892, 1.212, 9.246], [1.892, 6.64, 9.287], [2.368, 7.201, 10.716], [5.783, 8.006, 14.884], [6.396, 6.218, 6.861], [0.083, 9.121, 13.592], [6.425, 4.864, 7.798], [9.197, 1.808, 7.887], [4.494, 10.004, 12.198], [5.918, 7.503, 7.716], [6.14, 3.351, 7.221], [2.119, 2.193, 7.172], [5.834, 2.175, 8.291], [3.004, 2.933, 9.673], [3.899, 4.96, 6.144], [2.232, 8.826, 10.726], [10.445, 3.09, 5.913], [4.702, 3.563, 6.472], [9.858, 10.154, 12.563], [9.795, 3.147, 12.697], [7.711, 3.866, 11.084], [4.805, 4.636, 16.838], [2.397, 1.225, 12.308], [4.354, 3.023, 10.604], [5.321, 4.269, 10.206], [9.05, 0.612, 10.272], [7.493, 2.953, 6.338], [1.535, 6.5, 11.959], [7.268, 6.391, 10.309], [9.242, 8.357, 10.889], [10.21, 9.48, 15.086], [9.209, 6.753, 8.705], [0.376, 6.528, 6.886], [5.028, 0.92, 8.955], [7.255, 9.823, 11.862], [9.854, 1.72, 9.369], [5.696, 10.062, 8.455], [9.309, 6.097, 7.256], [1.32, 4.409, 7.868], [3.084, 2.376, 13.225], [7.094, 10.677, 22.675], [1.699, 8.427, 16.697], [1.841, 2.942, 24.44], [5.345, 4.313, 22.965], [9.542, 7.178, 16.869], [10.237, 1.022, 19.813], [3.596, 6.896, 24.068], [2.016, 6.886, 20.425], [1.844, 4.312, 22.968], [5.45, 10.741, 18.994], [8.844, 9.563, 22.968], [7.384, 1.261, 19.358], [5.347, 5.751, 24.491], [7.008, 2.91, 20.383], [0.062, 7.75, 20.378], [7.093, 8.151, 22.484], [0.096, 6.898, 24.068], [0.092, 8.15, 22.483], [8.844, 8.193, 24.441], [5.293, 9.368, 20.845], [1.642, 10.508, 19.12], [5.346, 0.501, 24.491], [1.999, 5.446, 18.869], [4.344, 1.846, 18.275], [6.713, 6.261, 17.592], [8.615, 6.889, 20.05], [1.841, 8.191, 24.443], [6.967, 9.251, 18.91], [1.844, 9.562, 22.969], [7.096, 6.898, 24.067], [3.589, 8.15, 22.484], [6.96, 4.148, 18.832], [0.094, 1.649, 24.066], [0.094, 10.676, 22.677], [0.26, 2.861, 20.35], [0.138, 6.107, 19.196], [1.052, 0.816, 17.382], [10.314, 2.919, 15.237], [0.09, 2.9, 22.481], [5.397, 6.849, 20.26], [1.865, 3.369, 13.616], [5.284, 5.368, 18.853], [7.02, 8.04, 20.442], [8.844, 0.501, 24.491], [3.588, 2.9, 22.482], [4.484, 2.631, 16.416], [0.096, 5.427, 22.678], [1.845, 0.5, 24.492], [1.841, 4.089, 20.855], [5.342, 2.943, 24.437], [0.63, 3.665, 18.488], [3.642, 8.096, 20.232], [1.847, 5.75, 24.493], [3.595, 1.649, 24.066], [8.842, 2.943, 24.437], [3.595, 5.426, 22.678], [5.342, 8.192, 24.439], [8.845, 4.314, 22.965], [3.664, 6.876, 18.409], [7.095, 1.649, 24.064], [3.594, 10.676, 22.678], [8.912, 3.726, 20.727], [1.684, 9.28, 20.802], [5.344, 9.564, 22.967], [3.703, 2.779, 20.339], [7.09, 2.902, 22.481], [4.527, 8.248, 15.856], [8.765, 10.391, 19.054], [8.846, 5.751, 24.491], [1.893, 5.771, 16.944], [7.095, 5.428, 22.675], [5.296, 1.582, 20.6], [6.511, 5.109, 16.098], [2.096, 1.607, 20.194], [6.035, 6.361, 14.858], [0.804, 2.538, 16.935], [3.553, 9.713, 18.949], [0.2, 5.254, 13.932], [8.359, 2.686, 15.875], [2.698, 9.944, 12.112], [3.609, 4.243, 19.002], [2.964, 7.172, 16.451], [3.948, 3.319, 12.167], [6.441, 3.165, 15.788], [7.04, 8.97, 15.242], [4.133, 5.84, 13.084], [6.091, 10.87, 16.969], [8.348, 4.706, 16.136], [1.715, 9.193, 13.421], [-0.16, 8.706, 16.734], [5.361, 4.164, 20.822], [8.846, 9.301, 20.833], [7.913, 1.031, 15.169], [5.618, 8.08, 13.208], [8.843, 5.505, 18.175], [3.139, 6.399, 14.663]]}, "run_times": ["melt and quench of 2 cells with the learned potential PET-MAD, 64 runs (168 atoms): 2,931 to 5,860 s each on 4 vCPUs (AMD EPYC).", "r²SCAN relaxation, 128 runs (168 atoms): 215 to 11,271 s each on 16 vCPUs (AMD EPYC, Intel Xeon).", "HSE06 single point, 4 runs (168 atoms): 455 to 694 s each on 16 vCPUs (AMD EPYC)."]}